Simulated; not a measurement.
{"formula": "NaIO4", "space_group": "I4_1/a", "property": "orbital make-up of the electronic states", "method": {"name": "r²SCAN, with Löwdin's projections of the states", "program": "our DFT code", "known_error": "In our tests on 61 crystals, our DFT code and VASP agreed within 0.05 eV on a centre and 1 point on a share nine times in ten, but another choice of orbitals often changes a share by 10 to 60% of itself, and typically moves a centre by 0.1 eV, or by 0.3 for an early metal's d and 0.7 for a metal's p."}, "notes": ["Our DFT code projects the states on free atoms' orbitals, made orthogonal by Löwdin's method, and our own script averages over energy, so counts and shares are approximate.", "A shell's centre is the mean energy of the middle 80% of its filled states, over all its element's atoms, and its marks are the means around their 10% and 90% points. Its count includes its share of the bonds, so a formally empty shell has one too.", "What a shell has below the lowest energy that is counted, as in the 2s bands of N, O and F, is left out, so its count can be short.", "Energies are from the valence-band top, and states are counted down to −12 eV. A shell may have gaps between its marks, so its centre is a mean and needn't be a level. Weight in a distant band can pull a mark far out, and the centre too.", "The shares of the highest filled and the lowest empty state are means over any states that are degenerate with them. Those within 0.3 eV can differ, since a flatter band nearby can outweigh that state.", "These states are calculated without spin–orbit coupling, which would split I 5p.", "The remaining notes are on the crystal's structure and ground state.", "The gap in r²SCAN is typically 20 to 30% too narrow, by our tests."], "caution": "Some of these results are doubtful; see the notes after them.", "structure": {"origin_choice": 2, "cell": {"a": 5.32, "c": 11.828}, "sites": [["Na", "4a", 0, 0.25, 0.125], ["I", "4b", 0, 0.25, 0.625], ["O", "16f", 0.1519, 0.0138, 0.7066]], "relaxed_in": "r²SCAN", "starting_structure": "a measured one from the Crystallography Open Database"}, "values": {"filled_shells": {"I 5p": {"electrons_per_atom": 1.6, "centre_eV": -4.83, "lower_mark_eV": -5.3, "upper_mark_eV": -3.6}, "O 2p": {"electrons_per_atom": 4.9, "centre_eV": -1.68, "lower_mark_eV": -5.0, "upper_mark_eV": -0.2}}, "shares_within_0.3_eV_of_the_valence_band_top_percent": {"O 2p": 98, "I 5p": 1, "the rest": 2}, "shares_within_0.3_eV_of_the_conduction_band_bottom_percent": {"O 2p": 46, "the rest": 54}, "shares_of_the_highest_filled_state_percent": {"O 2p": 98, "I 5p": 1, "the rest": 2}, "shares_of_the_lowest_empty_state_percent": {"O 2p": 43, "the rest": 57}}, "ground_state": {"method": "r²SCAN", "program": "our DFT code", "energy_above_hull_meV_per_atom": 111, "magnetic_order": "none"}, "notes_on_the_results": {"notes": ["The rest of the states lies in shells that aren't named, such as most elements' outer s, or in no orbital, as between the atoms. At the conduction-band bottom it is so large that the named shells are a poor description. Most metals' empty p shells aren't projected on, so their neighbours' counts and shares take in part of that weight."]}, "run_times": {"this_property": ["Our DFT code, r²SCAN single point with density of states (12 atoms, 5×5×5 k-mesh, 12×12×12 k-mesh for the density of states): 12 s on 16 vCPUs (AMD EPYC)."]}}